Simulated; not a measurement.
{"formula": "HfTi3O8", "space_group": "P-1", "property": "point defect", "of": {"defect": "Cr on Hf's site"}, "method": {"name": "r²SCAN supercell at one k-point, searched from several starting structures in PBEsol, relaxed in VASP, given its energies by single points in our DFT code, corrected for its size, and set against HSE06's band edges", "program": "VASP 6.6.1 for the supercells' structures, with our DFT code for their energies, our DFT code for the band edges and the permittivity, and pydefect 0.10.1 for the correction", "known_error": "Twenty-nine levels of Ti to Cu, nearly all in tetrahedral semiconductors, were 0.2 eV from measured ones on average, but both in gaps of over 3.5 eV were 0.8 too high; formation energies were 0.5 eV off for Schottky and Frenkel pairs, nearly all in halides, and a like calculation of neutral oxygen vacancies was 0.8 eV off. All those tests but the oxygen vacancies' had VASP's energies for the supercells, and not our DFT code's. The cells weren't relaxed again in our DFT code, which would usually change the energies only slightly. A capture's relaxation and emission peak are more sensitive to that."}, "notes": ["Charges from +2 to −2 were calculated, in a supercell of 96 atoms whose images lie 10.3 Å apart. There, at one mean-value k-point, away from Γ, VASP relaxed 24 defect structures with PBEsol, and then, with r²SCAN, the best at each charge that the defect held. A relaxation stops, often at its first step in the second functional, once it is predicted to gain under 4 meV more in the first or 8 meV in the second, and that gain is counted. One that runs out of steps may have up to 50 meV left. The size correction (after Kumagai and Oba) uses a static permittivity of 20 to 37 by axis.", "Where Cr has a partly filled d or f shell, its levels are less sure, since r²SCAN misplaces such a shell.", "Only the nearest neighbours are listed, so longer bonds may be left out. In such a compound of Ti, HSE06's gap may be too wide as well as too narrow, and the levels' depths err with it. The edges' error also passes into the formation energies of charged states, and of those with a shallow or localised carrier.", "The remaining notes are on the crystal's structure and ground state.", "The gap in r²SCAN is typically 20 to 30% too narrow, by our tests."], "caution": "Some of these results are doubtful; see the notes after them.", "values": {"host_band_gap_eV": 4.06, "stable_charges": [2, 1, 0, -1], "transition_levels": [{"charges": "+2/+1", "above_valence_band_eV": 1.05, "below_conduction_band_eV": 3.01}, {"charges": "+1/0", "above_valence_band_eV": 1.33, "below_conduction_band_eV": 2.73}, {"charges": "0/-1", "above_valence_band_eV": 1.96, "below_conduction_band_eV": 2.1}], "formation_energy_with_fermi_level_at_valence_band_top_eV": {"+2": -1.56, "+1": -0.51, "0": 0.82, "-1": 2.78}, "formation_energy_with_fermi_level_in_mid_gap_eV": 0.75, "growth_for_these_energies": {"favours_the_defect": "most", "chemical_potentials_from_elements_at_0_K_eV": {"Cr": -4.44, "Hf": -9.21}, "in_equilibrium_with": ["the phases into which the crystal would decompose, in its place", "O₂ gas at 1000 K and 1 bar", "solid TiO₂ from the Materials Project", "solid Cr₂O₃ from the Materials Project"]}, "unpaired_electrons": {"+2": 0, "+1": 1, "0": 2, "-1": 3}, "capture_of_a_carrier": {"charge_before": 0, "captures": "electron", "zero_phonon_line_eV": 2.1, "relaxation_energy_eV": 1.17, "mean_phonon_energy_meV": 54, "huang_rhys_factor": 21.6, "classical_barrier_to_nonradiative_capture_eV": 0.18, "emission_peak_if_radiative_eV": 0.93, "emission_width_at_300_K_eV": 0.67}}, "structure": {"cell": {"a": 4.891, "b": 5.16, "c": 9.853, "alpha": 91.16, "beta": 90.99, "gamma": 99.23}, "sites": [["Hf", "2i", 0.2148, 0.2923, 0.228], ["Ti", "2i", 0.2172, 0.2761, 0.7245], ["Ti", "2i", 0.2349, 0.7904, 0.5234], ["Ti", "2i", 0.2372, 0.7901, 0.0265], ["O", "2i", 0.0377, 0.0412, 0.3764], ["O", "2i", 0.0461, 0.0427, 0.8702], ["O", "2i", 0.0598, 0.5562, 0.3781], ["O", "2i", 0.0687, 0.5327, 0.881], ["O", "2i", 0.4231, 0.6312, 0.6524], ["O", "2i", 0.4411, 0.1368, 0.5934], ["O", "2i", 0.4409, 0.6567, 0.1605], ["O", "2i", 0.4441, 0.1448, 0.0863]], "relaxed_in": "r²SCAN", "starting_structure": "an ordered model of a disordered alloy, made by putting other elements into a structure from the Materials Project or the Crystallography Open Database and relaxing it with the learned potential PET-OMat"}, "ground_state": {"method": "r²SCAN", "program": "our DFT code", "energy_above_hull_meV_per_atom": 50, "magnetic_order": "none"}, "notes_on_the_results": {"notes": ["Aligned by the mean electrostatic potential, HSE06's valence-band top lies 0.63 eV below r²SCAN's, and its conduction-band bottom 0.57 eV above r²SCAN's, whose gap is 2.85 eV with the supercell's settings. These values leave out spin–orbit coupling, which hardly changes the ground state's gap. Unless it is said below, a deep level stays put while those edges move, so its depth changes by that edge's shift.", "The formation energies and levels are from single points in our DFT code with r²SCAN, at the same k-point, on the structures that VASP relaxed: the perfect cell's and the defect's at charges of +2, +1, 0, −1 and −2. The elements' energies are our DFT code's too, as the chemical potentials are. The structures, the spins, the orbitals that decide which states count and the relaxation that follows a capture are VASP's. So are r²SCAN's own gap and band edges above, and the energy by which the perfect crystal traps a carrier, which therefore compares only roughly with the energies here.", "At a charge of +2, it has 7 O at 1.67 to 2.38 Å, where Hf had 7 O at 2.02 to 2.21 Å. At a charge of +1, with one unpaired electron and 76% of the atoms' spin on one Cr, it has 7 O at 1.74 to 2.33 Å, where Hf had 7 O at 2.02 to 2.21 Å. At a charge of 0, with two unpaired electrons and 88% of the atoms' spin on one Cr, it has 7 O at 1.90 to 2.16 Å, where Hf had 7 O at 2.02 to 2.21 Å. At a charge of −1, with three unpaired electrons and 92% of the atoms' spin on one Cr, it has 6 O at 1.93 to 2.06 Å, where Hf had 7 O at 2.02 to 2.21 Å, and lies 0.3 Å off the site.", "These energies put the crystal 50 meV per atom above its competing phases of other formulas, so it is taken as level with them, which narrows the chemical potentials' range or fixes them.", "At a charge of 0 the defect can capture an electron from the conduction-band bottom, which frees 2.10 eV. The atoms then move, by 2.9 amu^½ Å in mass-weighted distance, and give 1.17 eV to phonons, so the emission peaks at 0.93 eV. Of that relaxation, 0.24 eV is the correction for the cell's size, mostly for the ions' polarisation beyond it. The motion and its forces are only those within the cell. By the forces that set off that motion, the phonons' mean energy is 54 meV, and so the Huang–Rhys factor is 22. That makes the band 0.59 eV wide at half its height in the cold, and 0.67 eV at 300 K. The two states' parabolas cross 0.18 eV up, which is the classical barrier to capture without light. Any error in HSE06's gap passes into these energies. Stiff modes rule the phonons' mean energy, so the Huang–Rhys factor is a lower bound. This isn't the light of a transition within Cr's own d or f shells, which wasn't calculated. The electron is taken from its band's edge, though by this method it first traps itself in this crystal, by 0.32 eV, which would lower the zero-phonon line by as much. In our tests in GaN, this method's emission peaks were 0.15 to 0.9 eV too low.", "With the Fermi level at the valence-band top, the formation energy is 8.47 eV at a charge of −2. By these runs that charge is never stable, and in a larger cell the defect may not keep it.", "O₂ is taken as no richer than at 1000 K and 1 bar, and all else is at 0 K. With the Fermi level less than 0.78 eV above the valence-band top, or less than 1.28 eV below the conduction-band bottom, its energy is below zero, so it would form until it had pushed the Fermi level back. No growth is in equilibrium with so unstable a crystal. Its own atoms' chemical potentials are on average 0.05 eV higher than those that are used, and one element's may be several times that, which would shift the formation energies, but not the levels."]}, "run_times": {"this_property": ["Our DFT code, r²SCAN single point, 7 runs: from 13 s (24 atoms, 40 k-points) to 4.0 min (96 atoms, 1 k-point, spin-polarised, charged cell) on 4 vCPUs, summing to 9.8 min.", "Our DFT code, HSE06 single point with band energies (24 atoms, 50 k-points, bands at 5 k-points): 3.5 min on 16 vCPUs (AMD EPYC).", "Our DFT code, r²SCAN single point with band energies (24 atoms, 96 k-points, bands at 4 k-points): 9 s on 16 vCPUs (AMD EPYC).", "Our DFT code, r²SCAN DFPT Γ-point phonons, permittivity and Born charges with their ground state (24 atoms, 64 k-points, 64-point k-mesh for the density and further k-points of its own for the field's response): 1.7 min on 16 vCPUs (AMD EPYC).", "pydefect, finite-size charge corrections, 23 runs: 2 to 3 s each on 4 vCPUs, summing to 49 s.", "Its runs, timed or not, include those on the perfect crystal, and any on an element, but not those behind its hull of competing phases."]}}